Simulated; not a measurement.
{"formula": "Y6RhS5", "space_group": "C2/m", "property": "orbital make-up of the electronic states", "method": {"name": "r²SCAN, with Löwdin's projections of the states", "program": "our DFT code", "known_error": "In our tests on 61 crystals, our DFT code and VASP agreed within 0.05 eV on a centre and 1 point on a share nine times in ten, but another choice of orbitals often changes a share by 10 to 60% of itself, and typically moves a centre by 0.1 eV, or by 0.3 for an early metal's d and 0.7 for a metal's p."}, "notes": ["Our DFT code projects the states on free atoms' orbitals, made orthogonal by Löwdin's method, and our own script averages over energy, so counts and shares are approximate.", "A shell's centre is the mean energy of the middle 80% of its filled states, over all its element's atoms, and its marks are the means around their 10% and 90% points. Its count includes its share of the bonds, so a formally empty shell has one too.", "Energies are from the Fermi level, and states are counted down to −12 eV, or −17 for Y 4d and S 3p. A shell may have gaps between its marks, so its centre is a mean and needn't be a level. Weight in a distant band can pull a mark far out, and the centre too.", "Densities of states are of both spins, and are converged to about 5%, except beside narrow peaks and in dips. Those at the Fermi level are averaged over about 0.1 eV, so beside a steep edge they take in its tail.", "The rest of the states lies in shells that aren't named, such as most elements' outer s, or in no orbital, as between the atoms. Most metals' empty p shells aren't projected on, so their neighbours' counts and shares take in part of that weight.", "The d shell of Y is wide enough to take in part of the neighbours' states, so its weight in the filled states and at the Fermi level can be too high."], "values": {"filled_shells": {"Y 4d": {"electrons_per_atom": 2.1, "centre_eV": null, "lower_mark_eV": null, "upper_mark_eV": -0.2}, "Rh 4d": {"electrons_per_atom": 8.4, "centre_eV": -2.55, "lower_mark_eV": -2.9, "upper_mark_eV": -2.2}, "S 3p": {"electrons_per_atom": 4.7, "centre_eV": -5.09, "lower_mark_eV": -6.1, "upper_mark_eV": -4.1}}, "states_at_the_fermi_level_per_eV_per_atom": 0.54, "mean_states_per_eV_per_atom_in_ranges_from_the_fermi_level": {"−1.5 to 0 eV": 0.28, "−0.3 to 0 eV": 0.68, "0 to 0.3 eV": 0.32, "0 to 1.5 eV": 0.43}, "shares_at_the_fermi_level_percent": {"Y 4d": 79, "S 3p": 5, "Rh 4d": 3, "the rest": 13}, "states_at_the_fermi_level_per_eV_per_atom_of_its_element": {"Y 4d": 0.85, "Rh 4d": 0.23, "S 3p": 0.068}}, "structure": {"cell": {"a": 6.842, "b": 11.862, "c": 6.817, "beta": 109.58}, "sites": [["Y", "4i", 0.2453, 0, 0.7532], ["Y", "8j", 0.2446, 0.164, 0.2441], ["Rh", "2a", 0, 0, 0], ["S", "2d", 0, 0.5, 0.5], ["S", "4g", 0, 0.3341, 0], ["S", "4h", 0, 0.1717, 0.5]], "relaxed_in": "r²SCAN", "starting_structure": "a calculated one from the Alexandria database"}, "ground_state": {"method": "r²SCAN", "program": "our DFT code", "energy_above_hull_meV_per_atom": 5, "magnetic_order": "none"}, "notes_on_the_results": {"notes": ["Part of Y 4d lies far down, among the s bands, which pull its lower mark down to −9.9 eV, and can pull its centre too, which comes out at −3.36 eV, so neither is given as a value.", "Within 1.5 eV of the Fermi level the density of states, per eV and atom and averaged over about 0.1 eV, is highest (0.68) at −0.25 eV. It stays above half of that from −0.62 to +0.13 eV. Unaveraged, it is under 0.002, as in a gap or a very light band, from about −2.02 to −0.82 eV."]}, "run_times": {"this_property": ["Our DFT code, r²SCAN single point with density of states (12 atoms, 294 k-points, 1,440-point k-mesh for the density of states): 52 s on 16 vCPUs (AMD EPYC)."]}}